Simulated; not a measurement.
{"formula": "SrFeIrO6", "space_group": "P312", "property": "relaxed structure and formation energy", "method": {"name": "r²SCAN+U (U = 2.5 eV on Fe)", "program": "our DFT code", "known_error": "On oxides and halides with a U in our tests, it missed measured formation enthalpies by 0.03 eV per atom and volumes by 1% on average. Its competing phases and elements may have used any of our builds. Put on one zero, their energies agreed within 0.13 meV per atom in nine of ten, but about one magnetic run in fifty ended in another state."}, "notes": ["A learned potential took the relaxation's first steps, and DFT finished it. No distortion of lower symmetry was looked for, except any that an order of spins or orbitals brings, so the crystal may be unstable against one.", "The values with spin–orbit coupling rest on a further run, with no atom moved and the spins started along c. All the others leave it out. In our tests on six compounds, our DFT code and VASP differed by 0.01 eV per atom on average in the coupling's effect on the formation energy.", "The hull is built from a list of measured and predicted phases of these elements, in the same method. Most of those were relaxed by a learned potential and then loosely by DFT, which in a few left the potential's cell as it was.", "The energies of the metals with a U, and of O₂, F₂ and Cl₂, each have a shift that is fitted to measured formation enthalpies.", "The formation energy is relative to fcc Sr (ferromagnetic in r²SCAN, unlike the real metal; the moments lower that metal by about 8 meV per Sr atom), Fe's fitted energy, fcc Ir and O₂'s fitted energy.", "Our list of phases has no other structure of this formula, so none was compared.", "Its gap is called direct or indirect in the zone of the magnetic cell, which is twice as large as the crystal's primitive cell and folds its bands.", "With spin–orbit coupling a gap in r²SCAN+U is usually too narrow, so it needn't be nearer the real one than the gap without.", "The magnetic orders were compared without spin–orbit coupling, which is strong on Ir, and can change which is lowest.", "r²SCAN+U can choose the wrong magnetic order, or give one to a crystal that really has none."], "caution": "Some of these results are doubtful; see the notes after them.", "structure": {"cell": {"a": 5.121, "c": 5.391}, "sites": [["Sr", "1a", 0, 0, 0], ["Fe", "1d", "1/3", "2/3", 0.5], ["Ir", "1f", "2/3", "1/3", 0.5], ["O", "6l", 0.3757, 0.0045, 0.6978]], "relaxed_in": "r²SCAN+U (U = 2.5 eV on Fe)", "before_relaxation": {"source": "a calculated one from the Alexandria database", "space_group": "P312", "cell": {"a": 5.255, "c": 5.356}, "sites": [["Sr", "1a", 0, 0, 0], ["Fe", "1d", "1/3", "2/3", 0.5], ["Ir", "1f", "2/3", "1/3", 0.5], ["O", "6l", 0.3831, 0.0133, 0.7011]]}}, "values": {"formation_energy_eV_per_atom": -1.58, "energy_above_hull_meV_per_atom": 46, "band_gap_eV": 0.63, "gap_is_direct": false, "least_direct_gap_eV": 0.66, "density_g_per_cm3": 5.85, "volume_Å3_per_atom": 13.61, "magnetic_order": "antiferromagnetic", "kind_of_order_is_decided_in_this_method": false, "net_moment_μB_per_formula_unit": 0.0, "formation_energy_with_spin_orbit_eV_per_atom": -1.59, "band_gap_with_spin_orbit_eV": 0.46, "dimensions_of_bonding": 3, "is_polar": false, "nearest_neighbours_Å": {"Ir–O": 1.92, "Fe–O": 1.95, "Sr–O": 2.51}, "neighbours": {"Sr": "6 O at 2.51 Å [SrO₆ octahedron, angles 82 to 98°]", "Fe": "6 O at 1.95 Å [FeO₆ octahedron, angles 80 to 96°]", "Ir": "6 O at 1.92 Å [IrO₆ octahedron, angles 81 to 95°]", "O": "1 Ir at 1.92 Å, 1 Fe at 1.95 Å (Ir–O–Fe 100°) and 1 Sr at 2.51 Å"}, "shortest_distances_of_other_pairs_Å": {"Fe–Ir": 2.96}, "lowest_mixture_of_other_formulas": [{"formula": "Sr4Ir6O19", "space_group": "I23", "share_of_atoms": 0.46, "formation_energy_eV_per_atom": -1.657, "structure_is_from": "Alexandria"}, {"formula": "Sr3Fe2IrO9", "space_group": "P-3m1", "share_of_atoms": 0.238, "formation_energy_eV_per_atom": -2.205, "structure_is_from": "Alexandria"}, {"formula": "Fe2O3", "space_group": "R-3c", "share_of_atoms": 0.198, "formation_energy_eV_per_atom": -1.703, "structure_is_from": "the Materials Project"}, {"formula": "O2", "share_of_atoms": 0.103}], "energy_above_that_mixture_meV_per_atom": 46}, "notes_on_the_results": {"notes": ["Through its 6 O, Sr shares corners with 6 Fe and 6 Ir. Through its 6 O, Fe shares edges with 3 Ir, and corners with 6 Sr. Through its 6 O, Ir shares edges with 3 Fe, and corners with 6 Sr.", "The relaxed crystal is itself among the listed phases, one from Alexandria.", "The magnetic order is undecided, since the states that were compared may fill their orbitals differently.", "In its magnetic order, a distortion strains the crystal by up to 2.0% and shifts atoms by up to 0.09 Å, which is averaged out in the structure that is given. Before that averaging, Fe has 6 O (2 at 1.87, 2 at 1.91 and 2 at 2.07 Å); Ir has 6 O (2 at 1.89, 2 at 1.92 and 2 at 1.95 Å).", "Occupations of the d shells' natural orbitals, out of 1 for each spin, with U = 2.5 eV on Fe: Fe, majority 0.99 × 4, 0.75 and minority 0.35, 0.31, 0.16, 0.14, 0.12.", "The electrons with a U may settle in several states, and this is the lowest that a search found in this cell.", "The crystal has moments on Ir, which has no U, and in our tests on such compounds the gap in r²SCAN+U was typically a third of HSE06's."]}, "run_times": {"relaxation_and_ground_state": ["The learned potential PET-OMat, first guess at the structure, which DFT may not use (9 atoms): 8 s on 4 vCPUs (AMD EPYC).", "Our DFT code, r²SCAN+U single point, 21 runs: from 9 s (9 atoms, 81 k-points, spin-polarised) to 23 s (9 atoms, 6×6×6 k-mesh, spin-polarised, light settings) on 4 vCPUs (AMD EPYC), summing to 5.5 min.", "Our DFT code, r²SCAN+U single point, 14 runs (spin-polarised): from 7 s (18 atoms, 147 k-points, light settings) to 49 s (18 atoms, 360 k-points) on 16 vCPUs, summing to 4.7 min.", "Our DFT code, r²SCAN+U search for the lowest filling of the orbitals, 3 runs (spin-polarised, light settings): from 10 s (18 atoms, 12 k-points) to 35 s (9 atoms, 3×3×3 k-mesh) on 4 vCPUs (AMD EPYC), summing to 70 s.", "Our DFT code, r²SCAN+U relaxation, 12 runs: from 11 s (9 atoms, 7×7×7 k-mesh, 7 steps) to 73 s (18 atoms, 150 k-points, spin-polarised, 7 steps) on 16 vCPUs, summing to 6.6 min.", "Our DFT code, r²SCAN+U single point with band energies, 4 runs (18 atoms, spin-polarised): from 11 s (45 k-points, bands at 12 k-points) to 44 s (150 k-points, bands at 162 k-points) on 16 vCPUs (AMD EPYC), summing to 98 s.", "Our DFT code, r²SCAN+U+SOC single point with band energies, 2 runs (18 atoms, 45 k-points): 70 s (bands at 12 k-points) and 6.3 min (with a search for the band edges over many further k-points) on 16 vCPUs (AMD EPYC).", "Together these used 5.9 vCPU-hours."]}}